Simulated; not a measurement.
{"formula": "KNa4CuO2Se", "space_group": "P4/mmm", "property": "orbital make-up of the electronic states", "method": {"name": "r²SCAN, with Löwdin's projections of the states", "program": "our DFT code", "known_error": "In our tests on 61 crystals, our DFT code and VASP agreed within 0.05 eV on a centre and 1 point on a share nine times in ten, but another choice of orbitals often changes a share by 10 to 60% of itself, and typically moves a centre by 0.1 eV, or by 0.3 for an early metal's d and 0.7 for a metal's p."}, "notes": ["Our DFT code projects the states on free atoms' orbitals, made orthogonal by Löwdin's method, and our own script averages over energy, so counts and shares are approximate.", "A shell's centre is the mean energy of the middle 80% of its filled states, over all its element's atoms, and its marks are the means around their 10% and 90% points. Its count includes its share of the bonds, so a formally empty shell has one too.", "What a shell has below the lowest energy that is counted, as in the 2s bands of N, O and F, is left out, so its count can be short.", "Energies are from the valence-band top, and states are counted down to −12 eV, or −17 for K 3p. A shell may have gaps between its marks, so its centre is a mean and needn't be a level. Weight in a distant band can pull a mark far out, and the centre too.", "The shares of the highest filled and the lowest empty state are means over any states that are degenerate with them. Those within 0.3 eV can differ, since a flatter band nearby can outweigh that state.", "These states are calculated without spin–orbit coupling, which would split Se 4p.", "The remaining notes are on the crystal's structure and ground state.", "r²SCAN binds monovalent Cu in oxides too weakly against divalent Cu and the metal, by about 0.1 eV for each Cu atom in our test against measurement. So it makes Cu₂O unstable against CuO and Cu, though the real one is stable.", "r²SCAN puts Cu's and Ag's filled d levels too high, so such a compound's gap is typically 0.6 to 1.1 eV too narrow, and can close."], "caution": "Some of these results are doubtful; see the notes after them.", "structure": {"cell": {"a": 4.623, "c": 8.712}, "sites": [["K", "1a", 0, 0, 0], ["Na", "4i", 0, 0.5, 0.2541], ["Cu", "1b", 0, 0, 0.5], ["O", "2g", 0, 0, 0.2956], ["Se", "1c", 0.5, 0.5, 0]], "relaxed_in": "r²SCAN", "starting_structure": "a calculated one from the Open Quantum Materials Database"}, "values": {"filled_shells": {"K 3p": {"electrons_per_atom": 5.9, "centre_eV": -13.18, "lower_mark_eV": -13.3, "upper_mark_eV": -13.0}, "Cu 3d": {"electrons_per_atom": 9.5, "centre_eV": -1.5, "lower_mark_eV": -3.5, "upper_mark_eV": -0.1}, "O 2p": {"electrons_per_atom": 5.3, "centre_eV": -2.45, "lower_mark_eV": -3.9, "upper_mark_eV": -0.2}, "Se 4p": {"electrons_per_atom": 5.3, "centre_eV": -1.23, "lower_mark_eV": -1.7, "upper_mark_eV": -0.7}}, "shares_within_0.3_eV_of_the_valence_band_top_percent": {"Cu 3d": 51, "O 2p": 41, "Se 4p": 4, "the rest": 4}, "shares_within_0.3_eV_of_the_conduction_band_bottom_percent": {"Cu 3d": 19, "O 2p": 12, "Se 4p": 2, "the rest": 67}, "shares_of_the_highest_filled_state_percent": {"Cu 3d": 44, "O 2p": 43, "Se 4p": 11, "the rest": 2}, "shares_of_the_lowest_empty_state_percent": {"Cu 3d": 23, "O 2p": 8, "the rest": 69}}, "ground_state": {"method": "r²SCAN", "program": "our DFT code", "energy_above_hull_meV_per_atom": 20, "magnetic_order": "none"}, "notes_on_the_results": {"notes": ["The highest energy at which K 3p holds most of the states is −13.03 eV, and the next band begins 1.60 eV above that.", "The rest of the states lies in shells that aren't named, such as most elements' outer s, or in no orbital, as between the atoms. At the conduction-band bottom it is so large that the named shells are a poor description. Most metals' empty p shells aren't projected on, so their neighbours' counts and shares take in part of that weight."]}, "run_times": {"this_property": ["Our DFT code, r²SCAN single point with density of states (9 atoms, 108 k-points, 1,008-point k-mesh for the density of states): 8 s on 16 vCPUs (Intel Xeon)."]}}